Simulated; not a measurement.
{"formula": "KLiSO4", "space_group": "P31c", "property": "second-order optical susceptibility", "method": {"name": "r²SCAN perturbation theory to third order, for the electrons at low frequency with the ions held", "program": "The DFT code, with our own scripts for the figures over directions", "known_error": "In our tests on 17 crystals with gaps over 1.5 eV in r²SCAN, a main entry was typically 15% from the one measured with infrared light and at worst 3 times it, in NaNO₂, and small entries were far rougher."}, "notes": ["The response has local fields but no excitons, and keeps r²SCAN's own gap, which is about 6.1 eV on its k-mesh, though a mesh can miss the band edges.", "d is half of χ⁽²⁾, in Voigt's notation with x along a and z along c. Symmetry, and Kleinman's at low frequency, gives the entries that aren't listed, and all change sign in the inverted crystal.", "A powder's d is Kurtz and Perry's root mean square over orientations, which ignores phase matching. The largest d is a size, without its sign.", "Miller's ratio is the powder's d over the cube of the mean linear susceptibility.", "The remaining notes are on the crystal's structure and ground state.", "The gap in r²SCAN is typically 20 to 30% too narrow, by our tests."], "values": {"powder_d_pm_per_V": 0.55, "largest_d_with_pump_and_harmonic_polarised_alike_pm_per_V": 0.74, "light_polarised_for_that_d": "at θ = 67° from z and φ = 60° from x", "d_pm_per_V": {"d33": 0.73, "d31": -0.47, "d11": 0.41}, "refractive_indices_for_light_polarised": {"across c": 1.478, "along c": 1.48}, "miller_ratio_pm_per_V": 0.328}, "measured": ["Measured on LiKSO4 (hexagonal, P63): refractive index 1.4723 (at 589 nm, in the basal plane).", "Measured on LiKSO4 (P63): refractive index 1.4762 (single crystal, at 486 nm, along c).", "Measured on LiKSO4 (hexagonal, P63): refractive index 1.4703 (at 656.3 nm, in the basal plane).", "Measured on LiKSO4 (hexagonal, P63): refractive index 1.4697 (at 656.3 nm, along c).", "Measured on LiKSO4 (hexagonal, P63): refractive index 1.4759 (at 486.1 nm, along c)."], "structure": {"cell": {"a": 5.11, "c": 8.706}, "sites": [["K", "2a", 0, 0, 0], ["Li", "2b", "1/3", "2/3", 0.1872], ["S", "2b", "1/3", "2/3", 0.7984], ["O", "2b", "1/3", "2/3", 0.9685], ["O", "6c", 0.0575, 0.3945, 0.7432]], "relaxed_in": "r²SCAN", "starting_structure": "a calculated one from the Materials Project"}, "ground_state": {"method": "r²SCAN", "program": "dft", "energy_above_hull_meV_per_atom": 0, "magnetic_order": "none"}, "run_times": {"this_property": ["r²SCAN DFPT Raman tensors and χ⁽²⁾ with their ground state (14 atoms, 18 k-points, 48-point k-mesh for the density and further k-points of its own for the field's response): 32 s on 16 vCPUs (Intel Xeon)."]}}